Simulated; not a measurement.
{"formula": "Cu2ZnSnS4", "space_group": "P-42m", "property": "piezoelectric response", "method": {"name": "r²SCAN, from the Berry phases and stresses of strained cells, the Born charges and the vibrations at Γ, at 0 K", "program": "dft", "known_error": "In our tests of r²SCAN on three crystals like wurtzite, d₃₃ was 2 to 20% from the measured one, and a soft crystal's coefficients, or those whose electrons' and atoms' parts largely cancel, can be much further off."}, "notes": ["The coefficients are the independent ones of one domain, in Voigt's notation, with x along a and y in the plane of a and b. e is for a held strain, and d for a free crystal. Both change sign in the inverted crystal.", "The values leave out spin–orbit coupling.", "The remaining notes are on the crystal's structure and ground state.", "r²SCAN puts Cu's and Ag's filled d levels too high, so such a compound's gap is typically 0.6 to 1.1 eV too narrow, and can close."], "caution": "Some of these results are doubtful; see the notes after them.", "structure": {"cell": {"a": 5.405, "c": 5.426}, "sites": [["Cu", "2e", 0.5, 0, 0], ["Zn", "1b", 0.5, 0.5, 0.5], ["Sn", "1c", 0, 0, 0.5], ["S", "4n", 0.2578, 0.2578, 0.2345]], "relaxed_in": "r²SCAN", "starting_structure": "a calculated one from the Open Quantum Materials Database"}, "values": {"largest_longitudinal_e_C_per_m2": null, "largest_longitudinal_d_pC_per_N": null, "largest_shear_d_pC_per_N": null, "size_of_hydrostatic_d_pC_per_N": null, "largest_longitudinal_g_mV_m_per_N": null, "largest_thickness_coupling_k2_percent": null, "largest_shear_thickness_coupling_k2_percent": null, "largest_clamped_film_e31f_C_per_m2": null, "largest_harvesting_figure_GPa": null, "e_C_per_m2": null, "d_pC_per_N": null}, "ground_state": {"method": "r²SCAN", "program": "dft", "energy_above_hull_meV_per_atom": 6, "magnetic_order": "none"}, "notes_on_the_results": {"notes": ["The numbers that follow are only as calculated, and are too unsure to count as results. In r²SCAN the least direct gap is only 0.28 eV, under our limit of 0.3 eV, below which the response to a field may not be converged.", "Piezoelectric stress coefficients, with x along a and y in the plane of a and b: e₁₄ = −0.22 and e₃₆ = −0.10 C/m². Strain coefficients, for a free crystal, as calculated but too unsure to count: d₁₄ = −5.0 and d₃₆ = −2.1 pC/N.", "Elastic constants, with the atoms free and no field: C₁₁ = 103, C₁₂ = 66.7, C₁₃ = 64.6, C₃₃ = 104, C₄₄ = 43.8 and C₆₆ = 46.6 GPa.", "The longitudinal e is largest in size along (x, y, z) = (0.58, 0.58, 0.58), at −0.21 C/m². Of that, +0.70 comes from the electrons with the atoms held, and −0.91 from the atoms' shifts.", "A plate's most nearly longitudinal thickness vibration has a coupling k² of up to 0.3%, with the plate's normal along (x, y, z) = (0.58, 0.58, 0.58). Along it, the static permittivity with the cell held is 12.4, and the stiffness against stretching is 138 GPa. A shear thickness vibration's k² is up to 1.0%, with the normal along the lattice's [110]. Its motion is along (x, y, z) = (0.00, 0.00, 1.00), with an e of 0.22 C/m² in size and a stiffness at zero field of 43.8 GPa. The static permittivity along that normal is 12.7.", "In a film that its substrate holds in the plane, the transverse coefficient e₃₁,f, which is the charge on its faces for a stretch in the plane, is up to 0.22 C/m² in size, with the film's normal along a. With that normal, e₃₁,f is −0.22 C/m² for a stretch along (x, y, z) = (0.00, 0.71, 0.71), against +0.22 for one across that. Of the −0.22, +0.63 comes from the electrons with the atoms held, and −0.85 from the atoms' shifts, to which the vibration at 233 cm⁻¹ (72% S and 21% Cu, by kinetic energy) gives −0.53. The harvesting figure e₃₁,f²/ε is up to 0.42 GPa, with the normal along a, where the film's relative permittivity is 12.7.", "In size, the largest longitudinal d is 2.3 pC/N, along (x, y, z) = (0.58, 0.58, 0.58). The largest voltage coefficient g of a plate with electrodes on its faces, which is d over the free crystal's permittivity, both along its normal, is 21.0 mV m/N, along (x, y, z) = (0.57, 0.57, 0.59). The largest shear coefficient of any cut is 5.0 pC/N in size, with the field along a, and the shear in the plane normal to the field. The crystal isn't polar, so an equal pressure on all sides gives no polarisation.", "The electrons' and the atoms' parts largely cancel, so e and the figures that follow from it are rough."]}, "run_times": {"this_property": ["r²SCAN DFPT Γ-point phonons, permittivity and Born charges with their ground state (8 atoms, 250 k-points, further k-points of its own for the field's response): 58 s on 16 vCPUs (AMD EPYC).", "r²SCAN single point with Berry-phase polarisation, 3 runs (8 atoms, 9×9×9 k-mesh): 15 to 47 s each on 4 vCPUs (AMD EPYC), summing to 97 s.", "r²SCAN single point with Berry-phase polarisation, 2 runs (8 atoms, 9×9×9 k-mesh): 15 to 16 s each on 16 vCPUs (AMD EPYC).", "Together these used 30 vCPU-minutes."]}}